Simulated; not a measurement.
{"series": "Br_Se in monolayer WSe₂", "what_changes": "the biaxial strain", "about": "These values are gathered from the members' own records, and the series may have further members that aren't given here. A pair of members is compared in the methods that have both. The methods disagree on it if two put it in opposite orders, each by more than any stated margin, and it's otherwise too close to tell if one is within that margin. Signs are counted likewise. A percentage is null where the mean size is within the margin. Agreement between methods doesn't show that they're right.", "quantities": [{"quantity": "the neutral defect's formation energy, with every element from its own phase, in eV", "methods_and_checks": ["Plane-wave DFT, of single defects or pairs in free-standing monolayers, in cells of 72 to 252 sites at Γ, with no spin–orbit coupling. Each charge's lowest shape and spin was searched for, and charged cells are corrected to a lone defect. HSE06, r²SCAN+rVV10 and rev-vdW-DF2 are relaxed on their own lattices. The screened hybrid, whose exact exchange follows the sheet's screening, is a single point on HSE06's structure. X_Y is X on a site of Y, v a vacancy, ad an adatom and i an interstitial. The levels missed their lab check, by about 15% of the gap against 12 that were measured on substrates, and ordered those no better than chance. HSE06's type of doping was right in 24 of 26 cases. No formation energy was checked against a measurement."], "members": [{"member": "-2%", "HSE06": 1.96, "r²SCAN+rVV10": 1.84, "rev-vdW-DF2": 1.75}, {"member": "0%", "HSE06": 1.94, "r²SCAN+rVV10": 1.84, "rev-vdW-DF2": 1.8}, {"member": "+2%", "note": "The defect overlaps its images, so this value depends on the cell's size. In r²SCAN+rVV10 it moves by +0.16 eV from Γ to the zone's boundary. In r²SCAN+rVV10 and rev-vdW-DF2 a carrier spreads over the cell, unlike in HSE06.", "HSE06": 1.86, "r²SCAN+rVV10": 1.7, "rev-vdW-DF2": 1.68}, {"member": "+4%", "note": "A carrier spreads over the cell, so this value depends on the cell's size. In r²SCAN+rVV10 it moves by +0.23 eV from Γ to the zone's boundary.", "HSE06": 1.63, "r²SCAN+rVV10": 1.46, "rev-vdW-DF2": 1.45}], "agreement": {"margin": 0.1, "all methods": {"on_each_member's_sign": {"agree": 4, "disagree": 0}, "on_each_pair's_order": {"agree": 3, "disagree": 0, "too_close_to_tell": 3}}, "r²SCAN+rVV10 against HSE06": {"on_each_member's_sign": {"agree": 4, "disagree": 0}, "on_each_pair's_order": {"agree": 3, "disagree": 0, "too_close_to_tell": 3}, "mean_difference": -0.137, "mean_absolute_difference_as_percent_of_the_mean_size": 7.4, "mean_absolute_difference_in_changes_between_members_as_percent_of_their_mean_size": 23.4}, "rev-vdW-DF2 against HSE06": {"on_each_member's_sign": {"agree": 4, "disagree": 0}, "on_each_pair's_order": {"agree": 3, "disagree": 0, "too_close_to_tell": 3}, "mean_difference": -0.177, "mean_absolute_difference_as_percent_of_the_mean_size": 9.6, "mean_absolute_difference_in_changes_between_members_as_percent_of_their_mean_size": 19.6}}}, {"quantity": "the (+1/0) level, in eV above the middle of each method's own gap", "methods_and_checks": ["Plane-wave DFT, of single defects or pairs in free-standing monolayers, in cells of 72 to 252 sites at Γ, with no spin–orbit coupling. Each charge's lowest shape and spin was searched for, and charged cells are corrected to a lone defect. HSE06, r²SCAN+rVV10 and rev-vdW-DF2 are relaxed on their own lattices. The screened hybrid, whose exact exchange follows the sheet's screening, is a single point on HSE06's structure. X_Y is X on a site of Y, v a vacancy, ad an adatom and i an interstitial. The levels missed their lab check, by about 15% of the gap against 12 that were measured on substrates, and ordered those no better than chance. HSE06's type of doping was right in 24 of 26 cases. No formation energy was checked against a measurement."], "members": [{"member": "-2%", "note": "HSE06's gap is 2.15 eV.", "HSE06": 0.28, "screened hybrid": 0.26, "r²SCAN+rVV10": 0.25, "rev-vdW-DF2": 0.22}, {"member": "0%", "note": "HSE06's gap is 2.08 eV.", "HSE06": 0.29, "screened hybrid": 0.28, "r²SCAN+rVV10": 0.29, "rev-vdW-DF2": 0.26}, {"member": "+2%", "note": "HSE06's gap is 1.79 eV. The defect overlaps its images, so this value depends on the cell's size. In r²SCAN+rVV10 it moves by +0.16 eV from Γ to the zone's boundary. In r²SCAN+rVV10, rev-vdW-DF2 and r²SCAN+rVV10 with spin–orbit coupling a carrier spreads over the cell, unlike in HSE06.", "HSE06": 0.38, "screened hybrid": 0.38, "r²SCAN+rVV10": 0.31, "rev-vdW-DF2": 0.29}, {"member": "+4%", "note": "HSE06's gap is 1.49 eV. A carrier spreads over the cell, so this is a shallow, band-like level whose depth is mostly set by the cell's size, above all in the screened hybrid. In r²SCAN+rVV10 it moves by +0.23 eV from Γ to the zone's boundary.", "HSE06": 0.28, "screened hybrid": 0.27, "r²SCAN+rVV10": 0.16, "rev-vdW-DF2": 0.17}], "agreement": {"margin": 0.1, "all methods": {"on_each_member's_sign": {"agree": 4, "disagree": 0}, "on_each_pair's_order": {"agree": 0, "disagree": 0, "too_close_to_tell": 6}}, "screened hybrid against HSE06": {"on_each_member's_sign": {"agree": 4, "disagree": 0}, "on_each_pair's_order": {"agree": 0, "disagree": 0, "too_close_to_tell": 6}, "mean_difference": -0.01, "mean_absolute_difference_as_percent_of_the_mean_size": 3.3, "mean_absolute_difference_in_changes_between_members_as_percent_of_their_mean_size": null}, "r²SCAN+rVV10 against HSE06": {"on_each_member's_sign": {"agree": 4, "disagree": 0}, "on_each_pair's_order": {"agree": 0, "disagree": 0, "too_close_to_tell": 6}, "mean_difference": -0.055, "mean_absolute_difference_as_percent_of_the_mean_size": 17.9, "mean_absolute_difference_in_changes_between_members_as_percent_of_their_mean_size": null}, "rev-vdW-DF2 against HSE06": {"on_each_member's_sign": {"agree": 4, "disagree": 0}, "on_each_pair's_order": {"agree": 0, "disagree": 0, "too_close_to_tell": 6}, "mean_difference": -0.0725, "mean_absolute_difference_as_percent_of_the_mean_size": 23.6, "mean_absolute_difference_in_changes_between_members_as_percent_of_their_mean_size": null}}}, {"quantity": "the (0/-1) level, in eV above the middle of each method's own gap", "methods_and_checks": ["Plane-wave DFT, of single defects or pairs in free-standing monolayers, in cells of 72 to 252 sites at Γ, with no spin–orbit coupling. Each charge's lowest shape and spin was searched for, and charged cells are corrected to a lone defect. HSE06, r²SCAN+rVV10 and rev-vdW-DF2 are relaxed on their own lattices. The screened hybrid, whose exact exchange follows the sheet's screening, is a single point on HSE06's structure. X_Y is X on a site of Y, v a vacancy, ad an adatom and i an interstitial. The levels missed their lab check, by about 15% of the gap against 12 that were measured on substrates, and ordered those no better than chance. HSE06's type of doping was right in 24 of 26 cases. No formation energy was checked against a measurement."], "members": [{"member": "-2%", "note": "HSE06's gap is 2.15 eV. At the charge -1, r²SCAN+rVV10 has another shape or spin than HSE06, and rev-vdW-DF2 starts from that.", "HSE06": 0.88, "screened hybrid": 0.81, "r²SCAN+rVV10": 0.75, "rev-vdW-DF2": 0.67}, {"member": "0%", "note": "HSE06's gap is 2.08 eV. At the charge -1, r²SCAN+rVV10 has another shape or spin than HSE06, and rev-vdW-DF2 starts from that.", "HSE06": 1.06, "screened hybrid": 1.0, "r²SCAN+rVV10": 0.91, "rev-vdW-DF2": 0.72}, {"member": "+2%", "note": "HSE06's gap is 1.79 eV. The defect overlaps its images, so this value depends on the cell's size. In r²SCAN+rVV10 it moves by -0.17 eV from Γ to the zone's boundary. In r²SCAN+rVV10, rev-vdW-DF2 and r²SCAN+rVV10 with spin–orbit coupling a carrier spreads over the cell, unlike in HSE06. At the charge -1 the carrier is lower when spread over the cell in HSE06 and r²SCAN+rVV10, where a higher state that holds it is counted.", "HSE06": 1.36, "screened hybrid": 1.28, "r²SCAN+rVV10": 1.27, "rev-vdW-DF2": 1.06}, {"member": "+4%", "note": "No such level was found in or near the gap."}], "agreement": {"margin": 0.1, "all methods": {"on_each_member's_sign": {"agree": 3, "disagree": 0}, "on_each_pair's_order": {"agree": 2, "disagree": 0, "too_close_to_tell": 1}}, "screened hybrid against HSE06": {"on_each_member's_sign": {"agree": 3, "disagree": 0}, "on_each_pair's_order": {"agree": 3, "disagree": 0}, "mean_difference": -0.07, "mean_absolute_difference_as_percent_of_the_mean_size": 6.4, "mean_absolute_difference_in_changes_between_members_as_percent_of_their_mean_size": 4.2}, "r²SCAN+rVV10 against HSE06": {"on_each_member's_sign": {"agree": 3, "disagree": 0}, "on_each_pair's_order": {"agree": 3, "disagree": 0}, "mean_difference": -0.123, "mean_absolute_difference_as_percent_of_the_mean_size": 11.2, "mean_absolute_difference_in_changes_between_members_as_percent_of_their_mean_size": 12.5}, "rev-vdW-DF2 against HSE06": {"on_each_member's_sign": {"agree": 3, "disagree": 0}, "on_each_pair's_order": {"agree": 2, "disagree": 0, "too_close_to_tell": 1}, "mean_difference": -0.283, "mean_absolute_difference_as_percent_of_the_mean_size": 25.8, "mean_absolute_difference_in_changes_between_members_as_percent_of_their_mean_size": 27.1}}}]}